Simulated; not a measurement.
{"formula": "Na2CaTiO4", "space_group": "I-42m", "property": "refractive index and optical absorption", "method": {"name": "r²SCAN by independent particles, moved to HSE06's gap, without excitons, local fields, phonons or spin–orbit coupling", "program": "dft", "known_error": "In our tests on 54 crystals with direct gaps over 1.2 eV, it missed the refractive index measured below the gap by 3% on average, while Abbe numbers were about a quarter too high, and absorption near the edge was often only half the measured."}, "notes": ["The onsets share the error of HSE06's gap. In our tests on 35 oxides of early transition metals to which it gave over 4 eV, HSE06's gap was always wider than the measured one, mostly an edge of absorption, by 1.0 eV on average.", "The remaining notes are on the crystal's structure and ground state.", "In a wide-gap oxide of Ti, V, Nb, Ta, Mo or W, the gap in r²SCAN is typically 0 to 15% below the measured edge of absorption, by our tests."], "structure": {"cell": {"a": 4.945, "c": 10.015}, "sites": [["Na", "4d", 0, 0.5, 0.25], ["Ca", "2a", 0, 0, 0], ["Ti", "2b", 0, 0, 0.5], ["O", "8i", 0.2144, 0.2144, 0.3955]], "relaxed_in": "r²SCAN", "starting_structure": "a calculated one, made by putting other elements into a structure from the Materials Project or the Crystallography Open Database and relaxing it with the learned potential PET-OMat"}, "values": {"refractive_index_at_long_wavelengths": 1.71, "electronic_permittivity": 2.94, "refractive_index_at_589_nm": 1.74, "refractive_index_at_589_nm_by_polarisation": {"across c": 1.76, "along c": 1.71}, "birefringence_at_long_wavelengths": 0.044, "birefringence_at_589_nm": 0.047, "abbe_number": 35, "onset_of_direct_absorption_at_1_per_μm_eV": 5.9, "onset_above_band_gap_eV": 0.56, "onset_of_direct_absorption_at_10_per_μm_eV": 6.5, "direct_absorption_at_589_nm_per_μm": 0, "efficiency_of_an_ideal_solar_cell_0.5_μm_thick_by_direct_absorption_percent": 0.0}, "ground_state": {"method": "r²SCAN", "program": "dft", "energy_above_hull_meV_per_atom": 83, "magnetic_order": "none"}, "notes_on_the_results": {"notes": ["Every transition is moved up by 1.01 eV, which makes the least direct gap 5.42 eV, as in HSE06. The band gap in HSE06 is 5.34 eV, and without phonons nothing is absorbed between the two.", "The transition across r²SCAN's least direct gap, at Γ, is weak: its Kane energy 2|p|²/m is 0.16 eV, as a mean over polarisations (0.24 across c and 0.00 along c). That is summed over the 2 transitions within about 0.03 eV of the lowest. The first transition at that point whose mean Kane energy is 1 eV or more lies 1.41 eV higher.", "Direct absorption that is under 1 per μm, but can still matter in a thick piece, begins at the least direct gap of 5.42 eV.", "Some polarisation reaches 1 per μm at 5.83 eV, and at 6.27 eV all of them do, a spread of 0.44 eV. By axis, it is first reached at 5.83 eV across c and 6.27 eV along c.", "Up to 12 eV, the mean ε₂, smoothed by 0.1 eV, has peaks of 5.0 at 6.9 eV and 6.3 at 8.6 eV."]}, "run_times": {"this_property": ["HSE06 single point with band energies (8 atoms, 75 k-points, bands at 5 k-points): 12 s on 16 vCPUs (AMD EPYC).", "r²SCAN single point with independent-particle optics (8 atoms, 128 k-points, 69 bands, k·p interpolation between the k-points): 34 s on 4 vCPUs (Intel Xeon).", "r²SCAN single point with independent-particle optics (8 atoms, 128 k-points, 1 k-point for the optics, 26 empty bands): 14 s on 4 vCPUs (Intel Xeon).", "Together these used 6.4 vCPU-minutes."]}}